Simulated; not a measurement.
{"material": "amorphous SiO₂/largely crystalline HfO₂ with an oxide layer of 75% Zr and 25% Nb", "family": "dipole layers between amorphous silica and largely crystalline hafnia", "design": {"dopant": "Nb", "codopant": "Zr", "share": 75}, "added_cations_1e14_per_cm2": {"Nb": 1.81, "Zr": 5.44}, "method": "Learned potentials made this structure. NEP89 quenched the two films, and PET-MAD relaxed them, and then, with every mass set to 25 u, melted the middle of the stack at 5000 K, held it at 3200 K for 4.5 ps, cooled it to 1400 K in 9 ps and then to 100 K, and relaxed it. r²SCAN at 500 eV (PAW, Γ point, dipole correction) then relaxed it for up to 12 steps, towards 0.12 eV/Å. Atoms tagged 0 stayed where the potentials put them, and those tagged 2 moved as one body. The undoped stacks' and crystalline oxides' values were calculated beforehand in the DFT code, with the same PAW files. A threshold shift is the vacuum step of a blank, which is the same stack with a layer of HfO₂, less this stack's.", "check_against_measurements": "This method missed its check: for six elements, differences between mean shifts were 0.32 V off, where 0.25 was allowed and predicting no change gives 0.44. That supports a large change's direction, and not its size. The other quantities are unchecked. No measured shift was compared for Nb. No measured shift was compared for Zr.", "limits": "There is no silicon channel, gate metal or fixed charge, and the layer was put at the interface by hand. The potentials have no explicit long-range electrostatics. PET-MAD's energies favour large dipoles more than r²SCAN's do, so it probably exaggerates differences between layers. The slab's free faces can set its gap. The melt's height is fixed by an assumed volume for each oxide, which the added thickness mostly repeats.", "note": "This is one small glass. Its step scatters from glass to glass by 0.6 to 1.2 V, depending on the layer, so only the mean of many is a prediction. A state's shares are as the DFT code divides it among the atoms, and another division would give other shares.", "zero_of_the_shifts": "The blank only adds HfO₂ to HfO₂, which should shift nothing, yet its vacuum step lies 0.26 ± 0.05 V from that of the stack with no layer, for an unknown cause. So the zero of these shifts is unsure by about that much, and those from the blank were mostly more negative than the measured ones. This layer's mean shift is negative from the blank and positive from the stack with no layer, so the calculation doesn't show which way it moves a threshold.", "threshold_shift_of_all_cells_V": {"mean": -0.087, "standard_error": 0.065, "cells": 128, "mean_from_the_stack_with_no_layer": 0.178}, "r2SCAN": {"vacuum_step_hafnia_less_silica_eV": -1.811, "slab_gap_eV": 3.34, "highest_filled_state_shares": {"Si": 0.02, "O": 0.95, "Hf": 0.01, "Zr": 0.01, "Nb": 0.02}, "lowest_empty_state_shares": {"Si": 0.0, "O": 0.32, "Hf": 0.02, "Zr": 0.08, "Nb": 0.58}, "threshold_shift_V": 0.415, "largest_force_left_eV_per_angstrom": 0.052, "dopants": {"Nb": {"effective_coordination_number": 5.68, "oxygen_bond_angstrom": 1.987, "share_of_its_oxygens_on_Si": 0.18, "share_of_its_oxygens_on_Hf": 0.45}, "Zr": {"effective_coordination_number": 5.4, "oxygen_bond_angstrom": 2.08, "share_of_its_oxygens_on_Si": 0.27, "share_of_its_oxygens_on_Hf": 0.6}}, "Si_O_Si_bridges": 44, "oxygens_on_one_Si": 8, "O_O_bonds": 0}, "structure_from_the_learned_potentials": {"cell_angstrom": [10.5, 10.5, 29.0], "elements": "Si O O Si O O O O O O O O O O Si O O O O Si O Si O Si O O O Si O O Si O Si Si O O O O O Si O O Si Si Si Si Si O O O O O O Si Si O O O Si Si Si Si O O O O O O Si Si O O O O Hf O O Hf Hf O O Hf O O O O O Hf Hf O O Hf Hf O O Hf O O O O O Hf O O O Hf Hf Hf O O Hf O O O Hf O O O O O O O O Hf O Hf Hf Hf Hf O O O O O O O O Hf Hf Hf Hf O O O Zr O Nb O O O Zr Zr Zr O Zr O O O O O O Zr O O O Nb O O O", "tags": "1001111100110100100000001010110110011001000101000001100100111100111110012212212222211111122211212111212122211212122211221122112121112212122211111111111111111111111111111", "positions_angstrom": [[5.754, 5.071, 9.647], [6.033, 1.217, 6.118], [3.886, 8.082, 8.434], [2.087, 2.598, 11.269], [0.109, 10.258, 16.641], [0.018, 8.64, 11.393], [0.014, 0.026, 9.448], [6.402, 6.268, 10.518], [4.447, 2.524, 7.845], [1.002, 2.716, 5.082], [1.75, 1.326, 12.233], [8.346, 1.998, 11.239], [8.086, 0.843, 7.804], [1.264, 7.939, 9.403], [3.244, 1.565, 8.375], [6.092, 9.52, 7.65], [0.732, 3.446, 11.104], [9.304, 9.105, 7.853], [6.905, 5.936, 5.847], [1.547, 9.244, 5.685], [5.449, 5.414, 8.097], [9.769, 4.477, 8.314], [0.288, 3.91, 7.214], [2.596, 6.413, 5.808], [6.536, 0.386, 12.072], [10.462, 9.365, 5.406], [8.106, 10.124, 10.129], [6.982, 0.121, 6.821], [2.123, 9.177, 13.192], [3.086, 3.561, 12.123], [2.14, 1.703, 5.696], [6.664, 3.742, 9.951], [3.784, 4.976, 11.782], [4.805, 9.402, 8.622], [7.857, 9.764, 5.752], [9.009, 3.233, 9.018], [0.399, 5.872, 12.293], [8.753, 5.523, 7.624], [1.642, 5.239, 5.21], [2.51, 10.4, 12.195], [5.622, 3.816, 5.946], [9.032, 7.354, 5.789], [8.516, 5.862, 6.06], [8.035, 0.455, 11.532], [4.952, 2.414, 6.294], [0.825, 9.29, 10.172], [9.152, 8.893, 6.218], [4.192, 6.049, 5.789], [2.104, 0.169, 5.144], [2.278, 7.878, 5.103], [9.487, 4.816, 5.199], [2.757, 2.067, 9.858], [2.238, 9.868, 10.684], [5.515, 5.344, 6.461], [2.284, 7.912, 8.186], [5.26, 9.595, 10.137], [2.138, 6.531, 7.363], [2.01, 1.713, 7.332], [9.0, 10.369, 8.802], [9.47, 8.686, 12.613], [10.434, 4.88, 11.124], [8.168, 3.364, 10.404], [3.814, 0.082, 8.212], [1.738, 9.137, 7.289], [10.498, 5.307, 9.535], [8.98, 10.247, 12.649], [4.299, 4.786, 10.273], [4.094, 0.115, 12.347], [5.36, 9.862, 11.714], [0.465, 4.179, 5.624], [3.65, 2.209, 5.347], [5.604, 8.438, 12.405], [7.272, 10.104, 23.852], [2.024, 3.092, 23.869], [7.282, 8.432, 19.576], [2.024, 10.097, 23.857], [4.467, 6.589, 23.918], [2.565, 8.434, 19.794], [5.896, 3.093, 22.378], [9.711, 3.096, 23.915], [7.271, 3.1, 23.846], [0.651, 10.098, 22.386], [9.713, 6.6, 23.909], [4.785, 4.172, 15.857], [1.644, 7.591, 18.206], [1.701, 7.976, 15.504], [4.993, 5.231, 12.911], [4.614, 3.312, 17.752], [7.364, 5.004, 19.811], [2.024, 6.6, 23.868], [4.467, 3.087, 23.913], [0.653, 3.099, 22.394], [2.251, 4.92, 19.823], [8.914, 1.64, 18.63], [10.036, 4.847, 22.1], [4.694, 10.317, 17.951], [2.06, 8.345, 21.906], [0.889, 9.83, 20.168], [6.02, 10.098, 20.266], [0.538, 2.791, 16.446], [7.308, 8.347, 21.901], [10.076, 6.532, 18.707], [10.035, 8.349, 22.094], [0.814, 6.466, 20.314], [2.063, 4.85, 21.913], [8.566, 8.348, 23.483], [3.316, 1.34, 23.491], [2.433, 1.596, 19.864], [3.434, 6.546, 20.096], [7.31, 4.855, 21.897], [10.04, 10.287, 18.734], [4.467, 10.09, 23.916], [6.72, 3.1, 20.318], [9.713, 10.098, 23.909], [8.563, 1.348, 23.48], [7.307, 1.348, 21.894], [2.84, 9.792, 16.971], [8.552, 6.786, 19.971], [10.035, 1.351, 22.096], [4.78, 1.341, 22.094], [3.353, 5.058, 17.965], [8.208, 8.689, 15.464], [4.785, 4.844, 22.103], [3.316, 8.339, 23.491], [6.299, 6.637, 14.664], [4.838, 6.468, 18.541], [8.563, 4.847, 23.483], [10.091, 8.418, 15.943], [5.897, 10.093, 22.383], [0.907, 3.191, 20.196], [5.759, 1.643, 18.261], [4.398, 8.427, 18.729], [2.06, 1.352, 21.906], [4.784, 8.341, 22.1], [8.296, 7.633, 12.38], [7.273, 6.599, 23.862], [3.399, 10.408, 19.643], [0.654, 6.598, 22.391], [5.902, 6.594, 22.388], [3.319, 4.841, 23.496], [7.186, 1.216, 19.72], [6.676, 9.619, 17.861], [3.337, 1.739, 17.493], [6.075, 6.639, 20.265], [6.561, 6.792, 12.426], [2.922, 6.32, 11.892], [4.568, 5.775, 14.876], [8.824, 4.524, 11.349], [0.997, 1.306, 18.502], [10.317, 8.182, 13.898], [1.934, 6.201, 16.692], [1.677, 1.12, 16.418], [6.524, 8.21, 16.217], [8.52, 10.031, 19.989], [1.752, 7.063, 13.312], [3.568, 3.226, 19.709], [3.814, 7.629, 14.157], [2.634, 0.521, 14.764], [5.924, 4.681, 18.436], [8.966, 4.64, 18.63], [6.769, 7.114, 17.882], [10.328, 3.121, 18.251], [4.324, 6.857, 16.523], [0.963, 4.936, 18.204], [5.038, 9.612, 15.836], [3.23, 9.24, 15.134], [2.512, 5.568, 14.781], [10.367, 6.488, 16.551], [9.428, 8.421, 18.091]]}, "structure_after_r2SCAN": {"cell_angstrom": [10.5, 10.5, 29.0], "elements": "Si O O Si O O O O O O O O O O Si O O O O Si O Si O Si O O O Si O O Si O Si Si O O O O O Si O O Si Si Si Si Si O O O O O O Si Si O O O Si Si Si Si O O O O O O Si Si O O O O Hf O O Hf Hf O O Hf O O O O O Hf Hf O O Hf Hf O O Hf O O O O O Hf O O O Hf Hf Hf O O Hf O O O Hf O O O O O O O O Hf O Hf Hf Hf Hf O O O O O O O O Hf Hf Hf Hf O O O Zr O Nb O O O Zr Zr Zr O Zr O O O O O O Zr O O O Nb O O O", "tags": "1001111100110100100000001010110110011001000101000001100100111100111110012212212222211111122211212111212122211212122211221122112121112212122211111111111111111111111111111", "positions_angstrom": [[5.66, 5.026, 9.646], [6.033, 1.217, 6.118], [3.886, 8.082, 8.434], [1.986, 2.522, 11.246], [-0.132, 10.135, 16.576], [-0.069, 8.529, 11.354], [-0.045, 0.001, 9.498], [6.259, 6.216, 10.562], [4.447, 2.524, 7.845], [1.002, 2.716, 5.082], [1.643, 1.254, 12.211], [8.26, 1.939, 11.146], [8.086, 0.843, 7.804], [1.228, 7.903, 9.375], [3.244, 1.565, 8.375], [6.092, 9.52, 7.65], [0.618, 3.35, 11.088], [9.304, 9.105, 7.853], [6.905, 5.936, 5.847], [1.547, 9.244, 5.685], [5.449, 5.414, 8.097], [9.769, 4.477, 8.314], [0.288, 3.91, 7.214], [2.596, 6.413, 5.808], [6.468, 0.357, 12.078], [10.462, 9.365, 5.406], [8.026, 10.057, 10.096], [6.982, 0.121, 6.821], [2.029, 9.086, 13.158], [2.971, 3.494, 12.1], [2.14, 1.703, 5.696], [6.571, 3.696, 9.924], [3.646, 4.909, 11.724], [4.805, 9.402, 8.622], [7.857, 9.764, 5.752], [8.952, 3.239, 8.972], [0.253, 5.761, 12.327], [8.753, 5.523, 7.624], [1.642, 5.239, 5.21], [2.421, 10.339, 12.194], [5.622, 3.816, 5.946], [9.032, 7.354, 5.789], [8.516, 5.862, 6.06], [7.951, 0.409, 11.485], [4.952, 2.414, 6.294], [0.76, 9.227, 10.163], [9.152, 8.893, 6.218], [4.192, 6.049, 5.789], [2.104, 0.169, 5.144], [2.278, 7.878, 5.103], [9.487, 4.816, 5.199], [2.708, 2.02, 9.855], [2.17, 9.797, 10.689], [5.515, 5.344, 6.461], [2.284, 7.912, 8.186], [5.221, 9.576, 10.152], [2.138, 6.531, 7.363], [2.01, 1.713, 7.332], [8.964, 10.349, 8.806], [9.353, 8.632, 12.55], [10.335, 4.789, 11.125], [8.084, 3.322, 10.341], [3.814, 0.082, 8.212], [1.738, 9.137, 7.289], [10.474, 5.271, 9.561], [8.918, 10.206, 12.589], [4.187, 4.715, 10.225], [4.0, 0.099, 12.346], [5.277, 9.845, 11.729], [0.465, 4.179, 5.624], [3.65, 2.209, 5.347], [5.475, 8.429, 12.455], [7.046, 9.962, 23.801], [1.798, 2.951, 23.818], [7.038, 8.292, 19.535], [1.798, 9.955, 23.806], [4.241, 6.448, 23.867], [2.341, 8.295, 19.74], [5.67, 2.951, 22.327], [9.485, 2.955, 23.864], [7.045, 2.958, 23.794], [0.425, 9.956, 22.334], [9.487, 6.458, 23.858], [4.567, 4.053, 15.826], [1.43, 7.436, 18.164], [1.508, 7.841, 15.463], [4.826, 5.168, 12.876], [4.373, 3.173, 17.712], [7.128, 4.869, 19.762], [1.797, 6.458, 23.817], [4.241, 2.946, 23.862], [0.427, 2.957, 22.343], [2.01, 4.784, 19.773], [8.675, 1.491, 18.571], [9.81, 4.706, 22.049], [4.462, 10.185, 17.91], [1.834, 8.203, 21.855], [0.661, 9.701, 20.111], [5.788, 9.966, 20.214], [0.294, 2.66, 16.4], [7.082, 8.205, 21.85], [9.838, 6.384, 18.645], [9.808, 8.207, 22.043], [0.568, 6.317, 20.26], [1.837, 4.708, 21.862], [8.34, 8.206, 23.432], [3.09, 1.198, 23.44], [2.189, 1.454, 19.804], [3.2, 6.403, 20.053], [7.084, 4.713, 21.845], [9.804, 10.146, 18.674], [4.24, 9.948, 23.865], [6.488, 2.956, 20.264], [9.487, 9.956, 23.857], [8.337, 1.206, 23.428], [7.08, 1.206, 21.843], [2.602, 9.663, 16.947], [8.313, 6.658, 19.906], [9.809, 1.209, 22.044], [4.554, 1.199, 22.043], [3.111, 4.916, 17.921], [8.007, 8.549, 15.41], [4.559, 4.702, 22.052], [3.089, 8.198, 23.44], [6.097, 6.519, 14.655], [4.599, 6.331, 18.492], [8.337, 4.706, 23.432], [9.887, 8.286, 15.89], [5.671, 9.952, 22.332], [0.666, 3.047, 20.149], [5.517, 1.505, 18.22], [4.181, 8.294, 18.692], [1.834, 1.21, 21.855], [4.557, 8.2, 22.049], [8.148, 7.611, 12.336], [7.047, 6.457, 23.811], [3.164, 10.276, 19.599], [0.428, 6.456, 22.34], [5.676, 6.452, 22.337], [3.092, 4.699, 23.445], [6.958, 1.076, 19.661], [6.458, 9.492, 17.817], [3.09, 1.617, 17.455], [5.84, 6.5, 20.216], [6.413, 6.762, 12.454], [2.756, 6.236, 11.825], [4.362, 5.641, 14.832], [8.726, 4.458, 11.315], [0.755, 1.173, 18.438], [10.174, 8.128, 13.849], [1.716, 6.055, 16.636], [1.43, 0.994, 16.36], [6.324, 8.098, 16.183], [8.292, 9.88, 19.931], [1.595, 6.971, 13.26], [3.322, 3.088, 19.668], [3.634, 7.503, 14.126], [2.436, 0.396, 14.742], [5.676, 4.545, 18.41], [8.728, 4.501, 18.592], [6.538, 6.978, 17.835], [10.082, 2.982, 18.195], [4.089, 6.721, 16.483], [0.724, 4.789, 18.15], [4.82, 9.483, 15.813], [3.025, 9.108, 15.115], [2.325, 5.445, 14.722], [10.158, 6.351, 16.488], [9.23, 8.279, 18.023]]}, "run_times": ["melt and quench of 2 cells with the learned potential PET-MAD, 64 runs (169 atoms): 2,537 to 5,374 s each on 4 vCPUs (AMD EPYC, Intel Xeon).", "r²SCAN relaxation, 128 runs (169 atoms): 93 to 1,081 s each on 16 vCPUs (AMD EPYC, Intel Xeon).", "HSE06 single point, 4 runs (169 atoms): 486 to 819 s each on 16 vCPUs (AMD EPYC, Intel Xeon)."]}